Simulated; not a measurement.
{"series": "SiH3*, on the clean faces of conductors", "what_changes": "the face", "about": "These values are gathered from the members' own records, and the series may have further members that aren't given here. A pair of members is compared in the methods that have both. The methods disagree on it if two put it in opposite orders, each by more than any stated margin, and it's otherwise too close to tell if one is within that margin. Signs are counted likewise. A percentage is null where the mean size is within the margin. Agreement between methods doesn't show that they're right.", "quantities": [{"quantity": "the energy of SiH4(g) → SiH3* + 0.5 H2(g), in eV", "methods_and_checks": ["Plane-wave PAW DFT. rev-vdW-DF2 made the structures and vibrations, from starts that learned potentials proposed, and r²SCAN+rVV10, optB88-vdW and RPBE are single points on those structures. optB88-vdW is close kin to rev-vdW-DF2, so their agreement shows little, and RPBE has no dispersion, so it binds large fragments too weakly. A star marks what is adsorbed. Each fragment is alone in its cell on a clean face, where a film that grows is crowded and rough. Energies are electronic, with no zero-point energy unless they say so. Against 9 binding energies of H, O and small molecules on Ru, Rh and Ir, derived from measurements, the mean absolute error was 0.33 eV (29% of the mean size) in rev-vdW-DF2, 0.49 (43%) in r²SCAN+rVV10, 0.33 (29%) in optB88-vdW and 0.29 (25%) in RPBE. In rev-vdW-DF2, all of them were too strong. RPBE's error is mostly that of NH₃ and two alkanes, which it binds too weakly or not at all. In rev-vdW-DF2, 7 differences between them of over 0.2 eV (0.61 on average) were 25% off, and 100% had the right sign. So rev-vdW-DF2 missed our pass mark (0.2 eV and 25%, with differences under 50% off and 85% right in sign). Trends between faces are barely tested. No measured case had a halogen, a precursor or a large ligand, or was on Mo or a compound."], "members": [{"member": "C49-TiSi₂(021)", "rev-vdW-DF2": -0.96, "r²SCAN+rVV10": -1.04, "optB88-vdW": -0.9, "RPBE": -0.44}, {"member": "C54-TiSi₂(111)", "rev-vdW-DF2": -0.4, "r²SCAN+rVV10": -0.43, "optB88-vdW": -0.35, "RPBE": 0.02}, {"member": "C54-TiSi₂(131)", "rev-vdW-DF2": -1.44, "r²SCAN+rVV10": -1.58, "optB88-vdW": -1.31, "RPBE": -0.91}, {"member": "Co(0001)", "rev-vdW-DF2": -1.67, "r²SCAN+rVV10": -1.66, "optB88-vdW": -1.47, "RPBE": -0.93}, {"member": "CoSi(100)", "rev-vdW-DF2": -1.21, "r²SCAN+rVV10": -1.45, "optB88-vdW": -1.03, "RPBE": -0.65}, {"member": "CoSi₂(110)", "rev-vdW-DF2": -1.02, "r²SCAN+rVV10": -1.23, "optB88-vdW": -0.95, "RPBE": -0.58}, {"member": "CoSi₂(111)", "rev-vdW-DF2": -0.88, "r²SCAN+rVV10": -1.02, "optB88-vdW": -0.81, "RPBE": -0.46}, {"member": "CsCl-type RuSi(110)", "rev-vdW-DF2": -1.34, "r²SCAN+rVV10": -1.46, "optB88-vdW": -1.2, "RPBE": -0.82}, {"member": "Cu(111)", "rev-vdW-DF2": -0.54, "r²SCAN+rVV10": -0.8, "optB88-vdW": -0.46, "RPBE": -0.03}, {"member": "HfSi(210)", "rev-vdW-DF2": -1.01, "r²SCAN+rVV10": -1.09, "optB88-vdW": -0.89, "RPBE": -0.43}, {"member": "Ir(111)", "note": "In DFT 3 of its 4 starts didn't stay whole, and the lowest of those became SiH* + 2 H*, so this minimum may be a high and short-lived one, whose energy is no guide to how strongly the face binds it.", "rev-vdW-DF2": -1.13, "r²SCAN+rVV10": -1.3, "optB88-vdW": -1.11, "RPBE": -0.63}, {"member": "IrSi(011)", "note": "In DFT 2 of its 5 starts didn't stay whole, and the lowest of those became SiH2* + H*, so this minimum may be a high and short-lived one, whose energy is no guide to how strongly the face binds it.", "rev-vdW-DF2": -1.43, "r²SCAN+rVV10": -1.68, "optB88-vdW": -1.28, "RPBE": -0.9}, {"member": "MnP-type RhSi(011)", "note": "In DFT 1 of its 5 starts didn't stay whole, and the lowest of those became SiH2* + H*, so this minimum may be a high and short-lived one, whose energy is no guide to how strongly the face binds it.", "rev-vdW-DF2": -1.14, "r²SCAN+rVV10": -1.26, "optB88-vdW": -1.03, "RPBE": -0.59}, {"member": "Mo(110)", "rev-vdW-DF2": -2.11, "r²SCAN+rVV10": -2.36, "optB88-vdW": -1.95, "RPBE": -1.61}, {"member": "Mo(111)", "rev-vdW-DF2": -2.6, "r²SCAN+rVV10": -2.98, "optB88-vdW": -2.37, "RPBE": -2.06}, {"member": "Mo(321)", "rev-vdW-DF2": -2.44, "r²SCAN+rVV10": -2.74, "optB88-vdW": -2.24, "RPBE": -1.89}, {"member": "Mo₃Si(110)", "rev-vdW-DF2": -1.18, "r²SCAN+rVV10": -1.31, "optB88-vdW": -0.98, "RPBE": -0.67}, {"member": "Mo₅Si₃(110)", "rev-vdW-DF2": -1.31, "r²SCAN+rVV10": -1.38, "optB88-vdW": -1.25, "RPBE": -0.81}, {"member": "NbSi₂(10-12)", "rev-vdW-DF2": -0.91, "r²SCAN+rVV10": -0.98, "optB88-vdW": -0.85, "RPBE": -0.4}, {"member": "Ni(111)", "rev-vdW-DF2": -1.68, "r²SCAN+rVV10": -1.86, "optB88-vdW": -1.51, "RPBE": -0.98}, {"member": "NiSi(010)", "note": "It has a pose 0.10 eV lower in rev-vdW-DF2 that counts as broken, though its Si–H distance is only 2.08 Å, so its energy depends on where a bond is taken to end. In DFT 2 of its 6 starts didn't stay whole, and the lowest of those became SiH2* + H*, so this minimum may be a high and short-lived one, whose energy is no guide to how strongly the face binds it.", "rev-vdW-DF2": -0.88, "r²SCAN+rVV10": -1.03, "optB88-vdW": -0.8, "RPBE": -0.4}, {"member": "NiSi(111)", "rev-vdW-DF2": -0.88, "r²SCAN+rVV10": -0.97, "optB88-vdW": -0.89, "RPBE": -0.53}, {"member": "NiSi₂(111)", "rev-vdW-DF2": -0.65, "r²SCAN+rVV10": -0.75, "optB88-vdW": -0.67, "RPBE": -0.29}, {"member": "Pt(111)", "rev-vdW-DF2": -1.25, "r²SCAN+rVV10": -1.43, "optB88-vdW": -1.26, "RPBE": -0.75}, {"member": "PtSi(011)", "rev-vdW-DF2": -0.9, "r²SCAN+rVV10": -1.05, "optB88-vdW": -0.91, "RPBE": -0.59}, {"member": "Rh(211)", "note": "In DFT 2 of its 3 starts didn't stay whole, and the lowest of those became SiH* + 2 H*, so this minimum may be a high and short-lived one, whose energy is no guide to how strongly the face binds it.", "rev-vdW-DF2": -2.49, "r²SCAN+rVV10": -2.86, "optB88-vdW": -2.31, "RPBE": -1.9}, {"member": "Ru(0001)", "rev-vdW-DF2": -2.6, "r²SCAN+rVV10": -2.98, "optB88-vdW": -2.37, "RPBE": -1.96}, {"member": "Ru(10-11)", "note": "In DFT 1 of its 2 starts didn't stay whole, and the lowest of those became SiH2* + H*, so this minimum may be a high and short-lived one, whose energy is no guide to how strongly the face binds it.", "rev-vdW-DF2": -2.59, "r²SCAN+rVV10": -2.95, "optB88-vdW": -2.4, "RPBE": -1.98}, {"member": "Ru(10-15)", "note": "In DFT 3 of its 5 starts didn't stay whole, and the lowest of those became SiH* + 2 H*, so this minimum may be a high and short-lived one, whose energy is no guide to how strongly the face binds it.", "rev-vdW-DF2": -2.43, "r²SCAN+rVV10": -2.77, "optB88-vdW": -2.26, "RPBE": -1.87}, {"member": "ScSi(010)", "rev-vdW-DF2": -0.97, "r²SCAN+rVV10": -1.01, "optB88-vdW": -1.01, "RPBE": -0.63}, {"member": "TaSi₂(10-12)", "rev-vdW-DF2": -0.89, "r²SCAN+rVV10": -0.98, "optB88-vdW": -0.83, "RPBE": -0.37}, {"member": "TiSi(210)", "rev-vdW-DF2": -0.96, "r²SCAN+rVV10": -1.01, "optB88-vdW": -0.84, "RPBE": -0.37}, {"member": "Ti₅Si₃(0001)", "note": "It has no spin in r²SCAN+rVV10, which would make the slab a stronger magnet. Its energy includes rev-vdW-DF2's change with spin less the clean slab's, of -0.02 eV. It had the program's warning on its electronic state: unconfirmed state.", "rev-vdW-DF2": -2.1, "r²SCAN+rVV10": -2.2, "optB88-vdW": -1.99, "RPBE": -1.48}, {"member": "W(110)", "rev-vdW-DF2": -2.32, "r²SCAN+rVV10": -2.69, "optB88-vdW": -2.13, "RPBE": -1.83}, {"member": "ZrSi₂(021)", "rev-vdW-DF2": -1.14, "r²SCAN+rVV10": -1.24, "optB88-vdW": -1.09, "RPBE": -0.65}, {"member": "hexagonal MoSi₂(10-11)", "note": "In DFT 2 of its 5 starts didn't stay whole, and the lowest of those became SiH2* + H*, so this minimum may be a high and short-lived one, whose energy is no guide to how strongly the face binds it.", "rev-vdW-DF2": -0.8, "r²SCAN+rVV10": -0.92, "optB88-vdW": -0.71, "RPBE": -0.27}, {"member": "tetragonal MoSi₂(110)", "rev-vdW-DF2": -1.02, "r²SCAN+rVV10": -1.04, "optB88-vdW": -0.93, "RPBE": -0.51}, {"member": "tetragonal MoSi₂(112)", "rev-vdW-DF2": -0.78, "r²SCAN+rVV10": -0.85, "optB88-vdW": -0.8, "RPBE": -0.51}, {"member": "tetragonal WSi₂(112)", "note": "In DFT 2 of its 3 starts didn't stay whole, and the lowest of those became SiH2* + H*, so this minimum may be a high and short-lived one, whose energy is no guide to how strongly the face binds it.", "rev-vdW-DF2": -0.83, "r²SCAN+rVV10": -0.9, "optB88-vdW": -0.84, "RPBE": -0.55}, {"member": "δ-Ni₂Si(100)", "rev-vdW-DF2": -1.87, "r²SCAN+rVV10": -2.19, "optB88-vdW": -1.64, "RPBE": -1.3}], "agreement": {"margin": 0.05, "all methods but RPBE": {"on_each_member's_sign": {"agree": 40, "disagree": 0}, "on_each_pair's_order": {"agree": 669, "disagree": 10, "too_close_to_tell": 101}}, "all methods": {"on_each_member's_sign": {"agree": 38, "disagree": 0, "too_close_to_tell": 2}, "on_each_pair's_order": {"agree": 649, "disagree": 30, "too_close_to_tell": 101}}, "r²SCAN+rVV10 against rev-vdW-DF2": {"on_each_member's_sign": {"agree": 40, "disagree": 0}, "on_each_pair's_order": {"agree": 697, "disagree": 1, "too_close_to_tell": 82}, "mean_difference": -0.167, "mean_absolute_difference_as_percent_of_the_mean_size": 12.2, "mean_absolute_difference_in_changes_between_members_as_percent_of_their_mean_size": 18.1}, "optB88-vdW against rev-vdW-DF2": {"on_each_member's_sign": {"agree": 40, "disagree": 0}, "on_each_pair's_order": {"agree": 690, "disagree": 4, "too_close_to_tell": 86}, "mean_difference": 0.103, "mean_absolute_difference_as_percent_of_the_mean_size": 8.0, "mean_absolute_difference_in_changes_between_members_as_percent_of_their_mean_size": 13.0}, "RPBE against rev-vdW-DF2": {"on_each_member's_sign": {"agree": 38, "disagree": 0, "too_close_to_tell": 2}, "on_each_pair's_order": {"agree": 674, "disagree": 19, "too_close_to_tell": 87}, "mean_difference": 0.506, "mean_absolute_difference_as_percent_of_the_mean_size": 37.0, "mean_absolute_difference_in_changes_between_members_as_percent_of_their_mean_size": 15.8}}}]}